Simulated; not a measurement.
{"formula": "Tl2NiMn2O6", "space_group": "R-3", "property": "relaxed structure and formation energy", "method": {"name": "r²SCAN+U+rVV10 (U = 2.4 eV on Ni and 1.7 eV on Mn)", "program": "our DFT code", "known_error": "On oxides and halides with a U in our tests, it missed measured formation enthalpies by 0.03 eV per atom and volumes by 2% on average. Its competing phases and elements may have used any of our builds. Put on one zero, their energies agreed within 0.13 meV per atom in nine of ten, but about one magnetic run in fifty ended in another state."}, "notes": ["A learned potential took the relaxation's first steps, and DFT finished it. No distortion of lower symmetry was looked for, except any that an order of spins or orbitals brings, so the crystal may be unstable against one.", "The values with spin–orbit coupling rest on a further run, with no atom moved and the spins started along c. All the others leave it out. In our tests on six compounds, our DFT code and VASP differed by 0.01 eV per atom on average in the coupling's effect on the formation energy.", "The hull is built from a list of measured and predicted phases of these elements, in the same method. Most of those were relaxed by a learned potential and then loosely by DFT, which in a few left the potential's cell as it was.", "The energies of the metals with a U, and of O₂, F₂ and Cl₂, each have a shift that is fitted to measured formation enthalpies.", "The formation energy is relative to hcp Tl, Ni's fitted energy, Mn's fitted energy and O₂'s fitted energy.", "Our list of phases has no other structure of this formula, so none was compared.", "In our tests on oxides, the gap in r²SCAN with a U missed measured ones by 0.5 eV on average, and was about as often too wide as too narrow.", "r²SCAN+U+rVV10 can choose the wrong magnetic order, or give one to a crystal that really has none."], "caution": "Some of these results are doubtful; see the notes after them.", "values": {"formation_energy_eV_per_atom": -1.459, "energy_above_hull_meV_per_atom": 8, "band_gap_eV": 1.14, "gap_is_direct": false, "least_direct_gap_eV": 1.62, "density_g_per_cm3": 6.96, "volume_Å3_per_atom": 14.6, "magnetic_order": "ferrimagnetic", "kind_of_order_is_decided_in_this_method": false, "net_moment_μB_per_formula_unit": 4.0, "formation_energy_with_spin_orbit_eV_per_atom": -1.433, "band_gap_with_spin_orbit_eV": 1.04, "dimensions_of_bonding": 2, "is_polar": false, "nearest_neighbours_Å": {"Mn–O": 1.91, "Ni–O": 2.04, "Tl–O": 2.54}, "neighbours": {"Tl": "3 O at 2.54 Å and 1 Ni at 2.84 Å [TlO₃, with angles of 74°]", "Ni": "6 O at 2.04 Å and 2 Tl at 2.84 Å [NiO₆ octahedron, angles 83 to 97°]", "Mn": "6 O at 1.91 Å [MnO₆ octahedron, angles 82 to 94°]", "O": "2 Mn at 1.91 Å, 1 Ni at 2.04 Å and 1 Tl at 2.54 Å"}, "shortest_distances_of_other_pairs_Å": {"Ni–Mn": 2.89, "Mn–Mn": 2.89, "Tl–Tl": 3.37}, "lowest_mixture_of_other_formulas": [{"formula": "NiMnO3", "space_group": "R-3", "share_of_atoms": 0.455, "formation_energy_eV_per_atom": -1.657, "structure_is_from": "the Materials Project"}, {"formula": "TlMn4O8", "space_group": "I4/m", "share_of_atoms": 0.295, "formation_energy_eV_per_atom": -1.803, "structure_is_by_analogy": true}, {"formula": "Tl2O", "space_group": "R-3m", "share_of_atoms": 0.171, "formation_energy_eV_per_atom": -0.698, "structure_is_from": "the Materials Project"}, {"formula": "Tl4O3", "space_group": "P2_1/m", "share_of_atoms": 0.08, "formation_energy_eV_per_atom": -0.786, "structure_is_from": "the Materials Project"}], "energy_above_that_mixture_meV_per_atom": 8}, "structure": {"cell": {"a": 4.997, "c": 22.272}, "sites": [["Tl", "6c", 0, 0, 0.1275], ["Ni", "3a", 0, 0, 0], ["Mn", "6c", 0, 0, 0.3333], ["O", "18f", 0, 0.3545, 0.9542]], "relaxed_in": "r²SCAN+U+rVV10 (U = 2.4 eV on Ni and 1.7 eV on Mn)", "before_relaxation": {"source": "a calculated one, made by putting other elements into a structure from the Materials Project or the Crystallography Open Database and relaxing it with the learned potential PET-OMat", "space_group": "R-3", "cell": {"a": 5.098, "c": 22.477}, "sites": [["Tl", "6c", 0, 0, 0.1278], ["Ni", "3a", 0, 0, 0], ["Mn", "6c", 0, 0, 0.3334], ["O", "18f", 0.0006, 0.3539, 0.9541]]}}, "notes_on_the_results": {"notes": ["Through its 3 O, Tl shares a face with 1 Ni, and corners with 6 Mn. Through its 6 O, Ni shares faces with 2 Tl, and edges with 6 Mn. Through its 6 O, Mn shares edges with 3 Ni and 3 Mn, and corners with 6 Tl.", "The strongest bonds, judged by their lengths, form layers, and the shortest contact between those is Tl–Tl at 3.37 Å.", "The magnetic order is undecided, since the lowest states are too close to rank with confidence.", "The gap depends on the order: in r²SCAN+U+rVV10 and on the same k-points, another state, with opposed spins and no net moment, has a gap that is 0.15 eV wider.", "Occupations of the d shells' natural orbitals, out of 1 for each spin, with U = 1.7 eV on Mn and 2.4 eV on Ni: Ni, majority 1.00 × 2, 0.99 × 3 and minority 0.99 × 2, 0.98, 0.19 × 2; Mn, majority 0.99 × 3, 0.50 × 2 and minority 0.32 × 2, 0.12 × 2, 0.11.", "The band gap is indirect, from Γ to a point near k = (0.34, 0.25, 0.81). Both edges of the gap belong to the majority spin. The least direct gap within one spin lies at Γ. Here k is in the reciprocal axes of the conventional cell."]}, "run_times": {"relaxation_and_ground_state": ["Our DFT code, r²SCAN+U+rVV10 single point (11 atoms, 64 k-points, spin-polarised): 8 s on 4 vCPUs (Intel Xeon 6975P-C).", "Our DFT code, r²SCAN+U+rVV10 relaxation, 3 runs (spin-polarised): from 12 s (11 atoms, 64 k-points, 6 steps) to 28 s (22 atoms, 49 k-points, 7 steps) on 4 vCPUs, summing to 68 s.", "Our DFT code, r²SCAN+U+rVV10 relaxation, 3 runs (spin-polarised, 2 steps): from 7 s to 11 s (both of those: 11 atoms, 256 k-points) on 16 vCPUs, summing to 27 s.", "Our DFT code, r²SCAN+U+rVV10 single point, 6 runs (11 atoms, light settings): from 6 s (64 k-points) to 10 s (128 k-points, spin-polarised) on 4 vCPUs (Intel Xeon), summing to 51 s.", "Our DFT code, r²SCAN+U+rVV10 single point, 7 runs (22 atoms, spin-polarised, light settings): from 4 s (49 k-points) to 9 s (64 k-points) on 16 vCPUs, summing to 48 s.", "Our DFT code, r²SCAN+U+rVV10 single point with band energies, 3 runs (11 atoms, 256 k-points, spin-polarised): from 18 s (bands at 22 k-points) to 65 s (bands at 80 k-points) on 4 vCPUs (Intel Xeon), summing to 2.1 min.", "Our DFT code, r²SCAN+U+rVV10 single point with band energies (11 atoms, 49 k-points, bands at 14 k-points, spin-polarised): 8 s on 4 vCPUs (Intel Xeon 6975P-C).", "Our DFT code, r²SCAN+U+rVV10+SOC single point with band energies (11 atoms, 49 k-points, bands at 14 k-points): 96 s on 4 vCPUs (Intel Xeon).", "Together these used 44 vCPU-minutes."]}}